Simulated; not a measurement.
{"formula": "NaSr3RuO6", "space_group": "R-3c", "property": "orbital make-up of the electronic states", "method": {"name": "r²SCAN, with Löwdin's projections of the states", "program": "our DFT code", "known_error": "In our tests on 61 crystals, our DFT code and VASP agreed within 0.05 eV on a centre and 1 point on a share nine times in ten, but another choice of orbitals often changes a share by 10 to 60% of itself, and typically moves a centre by 0.1 eV, or by 0.3 for an early metal's d and 0.7 for a metal's p."}, "notes": ["Our DFT code projects the states on free atoms' orbitals, made orthogonal by Löwdin's method, and our own script averages over energy, so counts and shares are approximate.", "A shell's centre is the mean energy of the middle 80% of its filled states, over all its element's atoms, and its marks are the means around their 10% and 90% points. Its count includes its share of the bonds, so a formally empty shell has one too.", "What a shell has below the lowest energy that is counted, as in the 2s bands of N, O and F, is left out, so its count can be short.", "Energies are from the valence-band top, and states are counted down to −12 eV. A shell may have gaps between its marks, so its centre is a mean and needn't be a level. Weight in a distant band can pull a mark far out, and the centre too.", "The shares of the highest filled and the lowest empty state are means over any states that are degenerate with them. Those within 0.3 eV can differ, since a flatter band nearby can outweigh that state.", "The rest of the states lies in shells that aren't named, such as most elements' outer s, or in no orbital, as between the atoms. Most metals' empty p shells aren't projected on, so their neighbours' counts and shares take in part of that weight.", "The empty d shell of Sr is projected on for the shares, and not for the counts.", "The d shell of Sr is wide enough to take in part of the neighbours' states, so its weight in the filled states can be too high.", "The remaining notes are on the crystal's structure and ground state.", "r²SCAN can choose the wrong magnetic order, or give one to a crystal that really has none."], "caution": "The crystal's structure or ground state is in some doubt; see the notes after the results.", "structure": {"cell": {"a": 9.632, "c": 11.511}, "sites": [["Na", "6a", 0, 0, 0.25], ["Sr", "18e", 0.3581, 0, 0.25], ["Ru", "6b", 0, 0, 0], ["O", "36f", 0.0229, 0.1774, 0.4005]], "relaxed_in": "r²SCAN", "starting_structure": "a measured one from the Crystallography Open Database"}, "values": {"filled_shells": {"Ru 4d": {"electrons_per_atom": 5.6, "centre_eV": -3.94, "lower_mark_eV": -5.1, "upper_mark_eV": -0.1}, "O 2p": {"electrons_per_atom": 5.1, "centre_eV": -2.14, "lower_mark_eV": -4.5, "upper_mark_eV": -0.7}}, "shares_within_0.3_eV_of_the_valence_band_top_percent": {"O 2p": 54, "Ru 4d": 38, "Sr 4d": 5, "the rest": 4}, "shares_within_0.3_eV_of_the_conduction_band_bottom_percent": {"Ru 4d": 61, "O 2p": 31, "Sr 4d": 5, "the rest": 3}, "shares_of_the_highest_filled_state_percent": {"O 2p": 58, "Ru 4d": 36, "Sr 4d": 3, "the rest": 3}, "shares_of_the_lowest_empty_state_percent": {"Ru 4d": 59, "O 2p": 30, "Sr 4d": 8, "the rest": 3}}, "ground_state": {"method": "r²SCAN", "program": "our DFT code", "energy_above_hull_meV_per_atom": 0, "magnetic_order": "antiferromagnetic"}, "notes_on_the_results": {"notes": ["The remaining notes are on the crystal's structure and ground state.", "Without a U, the gap in r²SCAN of a compound with moments on an open d shell can be several times too narrow.", "The ground state leaves out spin–orbit coupling, which is strong on Ru, and can change or remove the moments, and with them the order and any gap."]}, "run_times": {"this_property": ["Our DFT code, r²SCAN single point with density of states, 2 runs (22 atoms, 4×4×4 k-mesh, 8×8×8 k-mesh for the density of states, spin-polarised): 47 to 51 s each on 16 vCPUs (AMD EPYC).", "Of these, the runs added for the analysis of the shells (methods run: r²SCAN) used 13 vCPU-minutes.", "Of these, the runs added for the analysis of the band edges (methods run: r²SCAN) used 14 vCPU-minutes.", "A calculation may also rest on runs that weren't added for it."]}}